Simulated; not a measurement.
{"reaction": "InMe2(hmds) → InMe2 + hmds", "what": "Loss of hmds from (bis(trimethylsilyl)amido)dimethylindium as a radical, in the gas", "ligands": {"Me": "methyl", "hmds": "bis(trimethylsilyl)amido"}, "about": "Each species is calculated as one uncharged molecule in vacuum, in its lowest form found, whatever its form in a real solid, liquid or vapour. Molecules are chosen to fill series, and some have never been made.", "series": ["Loss of hmds from MMe2(hmds) as a radical, in the gas", "Loss of X from InMe2X as a radical, in the gas", "Loss of hmds from In(hmds)Z2 as a radical, in the gas"], "method": {"program": "The DFT code, in Gaussian basis sets, with all electrons and scalar relativity (X2C).", "structures": "Shapes, conformers and spins were searched with the learned potential OrbMol-v2. The lowest few of each spin were then relaxed in PBE0-D3(BJ), which also gave the harmonic vibrations. That used x2c-TZVPPall on C and H, and the energies' basis on other atoms.", "energies": "Single points on those structures, each with a search for lower electronic states, in x2c-TZVPPall (quadruple zeta from K on) with added diffuse functions, and with no counterpoise correction. Open shells are unrestricted, and so is a singlet where that lowers it. Each species has the spin that is lowest in ωB97M-V, which is the main method. ωB97M(2) is a double hybrid.", "CCSD(T)": "On restricted Hartree–Fock orbitals, in x2c-TZVPPall, plus MP2's change on going to x2c-QZVPPall with added diffuse functions. Hf to Hg instead have cc-pwCVTZ-PP and cc-pwCVQZ-PP, with core potentials. The valence is correlated, with any shells just under it, and the rest is frozen. It isn't extrapolated to a complete basis.", "thermal_terms": "An ideal gas at 1 bar, of rigid rotors with PBE0-D3(BJ)'s unscaled harmonic vibrations. The entropy of modes under about 100 cm⁻¹ is damped by Grimme's formula. Only one conformer counts, so entropies and free energies of floppy molecules are rough. All the methods share these terms, and the spin–orbit shift.", "charges_and_bond_orders": "Intrinsic charges and spin populations come from the DFT code's own form of intrinsic atomic orbitals, and bond orders are Wiberg–Mayer indices in similar orbitals.", "spin_orbit_coupling": "Its shift is that of self-consistent two-component PBE0, in a triple-zeta basis with spin–orbit core potentials on heavy atoms. A light degenerate radical has its first-order lowering instead, and a free F, Cl or Br atom has its hydride's shift plus that lowering (an atom's from the DFT code's built-in PBE atom)."}, "check_against_measurements": "This reaction counts as unchecked, as the check had too few cases like it. On 36 measured main-group bond enthalpies (nearly all to H, halogens or alkyls, and none of them to Ga or In), ωB97M-V is off by a mean of 10 kJ/mol (3.1%), and passes the marks that were set beforehand.", "check_of_the_search": "Of 139 random reactions that were searched again, with 2.5 times the effort and other random starts, 0 of 263 species and 2 of 32 saddles came out over 4 kJ/mol lower. The largest fall in a barrier was 41 kJ/mol (13%). The reaction enthalpies moved by a mean of 0.1 kJ/mol (0.04%). That leaves out 1 whose repeat hadn't ended.", "products_less_reactants": {"enthalpy_at_298_K_kJ_per_mol": {"ωB97M-V": 353.4, "PBE0-D3(BJ)": 335.5, "r²SCAN-D4": 322.9, "ωB97M(2)": 359.7, "CCSD(T)": 360.8}, "agreement": "The 5 values agree on its sign. They span 38 kJ/mol, or 11% of ωB97M-V's.", "its_parts_kJ_per_mol": {"ωB97M-V electronic energy": 363.1, "spin–orbit shift": -0.3, "PBE0-D3(BJ) zero-point energy": -11.1, "heating to 298 K": 1.6}, "PBE0-D3(BJ)_entropy_at_298_K_J_per_mol_K": 215, "ωB97M-V_Gibbs_energy_at_1_bar_kJ_per_mol": {"298 K": 289, "500 K": 245, "700 K": 200}, "D3(BJ)_dispersion's_part_of_PBE0's_value_kJ_per_mol": 26.4}, "the_broken_bond_in_PBE0-D3(BJ)": {"ligand": "hmds", "distances_Å": {"In–N": 2.087}, "bond_order": 0.73, "relaxed_force_constant_N_per_m": 211, "ligand's_intrinsic_charge_e": -0.43, "ligand's_Bader_charge_e": -0.62, "electronic_energy_to_part_the_unrelaxed_fragments_kJ_per_mol": 361, "their_relaxation_afterwards_kJ_per_mol": {"the rest": -6, "the ligand": -11}}, "ceilings_on_the_rate": {"method": "A rough ceiling, as no path was searched: the equilibrium constant, times the rate at which the two products would rejoin if every collision of hard spheres 5 Å across did so, and at most kT/h. A barrier to rejoining, a change of spin or the need to line up makes the real rate lower, perhaps by powers of ten. It's the forward rate alone, in the high-pressure limit, so a small molecule at a reactor's pressure can be far slower, and a surface far faster. The rates aren't checked against measurements, and an error of 10 kJ/mol changes one 8-fold at 300 °C. The methods share their entropies, whose error can be tenfold too, and isn't in the spread.", "200 °C": {"log10_of_the_rate_per_s": {"ωB97M-V": -18.0, "PBE0-D3(BJ)": -16.0, "r²SCAN-D4": -14.6, "ωB97M(2)": -18.7, "CCSD(T)": -18.8}, "spread_across_methods_in_powers_of_ten": 4.2, "in_ωB97M-V": {"set_by": "the products' parting", "ΔH_kJ_per_mol": 352, "log10_of_the_prefactor_of_exp(−ΔH/RT)_per_s": 20.8}}, "300 °C": {"log10_of_the_rate_per_s": {"ωB97M-V": -11.2, "PBE0-D3(BJ)": -9.6, "r²SCAN-D4": -8.4, "ωB97M(2)": -11.8, "CCSD(T)": -11.9}, "spread_across_methods_in_powers_of_ten": 3.5, "in_ωB97M-V": {"set_by": "the products' parting", "ΔH_kJ_per_mol": 351, "log10_of_the_prefactor_of_exp(−ΔH/RT)_per_s": 20.7}}, "400 °C": {"log10_of_the_rate_per_s": {"ωB97M-V": -6.4, "PBE0-D3(BJ)": -5.1, "r²SCAN-D4": -4.1, "ωB97M(2)": -6.9, "CCSD(T)": -7.0}, "spread_across_methods_in_powers_of_ten": 2.9, "in_ωB97M-V": {"set_by": "the products' parting", "ΔH_kJ_per_mol": 349, "log10_of_the_prefactor_of_exp(−ΔH/RT)_per_s": 20.7}}}, "species": [{"species": "InMe2(hmds)", "name": "(bis(trimethylsilyl)amido)dimethylindium", "formula": "C8H24InNSi2", "spin": "singlet", "starts_relaxed": {"by the learned potential": 32, "by DFT, until clearly higher": 2}, "in_PBE0-D3(BJ)": {"bonds_to_the_centre": [{"ligand": "Me", "count": 2, "distances_Å": {"In–C": 2.15}, "bond_order": 0.85, "relaxed_force_constant_N_per_m": 192, "ligand's_intrinsic_charge_e": -0.3}, {"ligand": "hmds", "count": 1, "distances_Å": {"In–N": 2.087}, "bond_order": 0.73, "relaxed_force_constant_N_per_m": 211, "ligand's_intrinsic_charge_e": -0.43}], "angles_degrees": {"C–In–C": [131], "C–In–N": [114]}, "centre's_charge_e": {"intrinsic": 1.04, "Bader": 1.37}, "dipole_moment_D": 1.43, "highest_filled_level_eV": -6.38, "orbital_gap_eV": 5.68, "zero_point_energy_kJ_per_mol": 784.7, "entropy_at_298_K_J_per_mol_K": 654, "strongest_harmonic_infrared_bands_[cm⁻¹,km/mol]": [[834, 158], [852, 153], [897, 311], [1020, 553], [1267, 164]], "atoms_Å": "In 0.000 0.000 0.000; C -0.114 -2.132 -0.256; H -0.235 -2.381 -1.311; H 0.799 -2.596 0.115; H -0.968 -2.538 0.288; C -1.390 1.560 -0.508; H -0.999 2.522 -0.180; H -2.352 1.383 -0.026; H -1.552 1.589 -1.586; C 0.630 -0.823 3.149; Si 2.179 -0.050 2.403; C 3.463 -1.405 2.220; C 2.822 1.219 3.627; N 1.760 0.669 0.900; Si 2.647 1.882 0.067; C 2.344 3.599 0.759; C 4.493 1.542 0.104; C 2.106 1.888 -1.738; H 0.254 -1.659 2.553; H -0.171 -0.086 3.259; H 0.840 -1.218 4.146; H 3.683 -1.881 3.179; H 4.399 -1.006 1.821; H 3.115 -2.179 1.532; H 3.061 0.744 4.582; H 2.075 1.994 3.813; H 3.730 1.709 3.268; H 2.676 3.668 1.797; H 1.280 3.845 0.735; H 2.878 4.361 0.185; H 5.036 2.313 -0.448; H 4.720 0.576 -0.353; H 4.885 1.530 1.123; H 1.064 2.196 -1.859; H 2.234 0.902 -2.198; H 2.711 2.590 -2.317"}}, {"species": "InMe2", "name": "dimethylindium", "formula": "C2H6In", "spin": "doublet", "⟨S²⟩_in_ωB97M-V": 0.754, "starts_relaxed": {"by the learned potential": 16, "by DFT, until clearly higher": 1}, "in_PBE0-D3(BJ)": {"bonds_to_the_centre": [{"ligand": "Me", "count": 2, "distances_Å": {"In–C": 2.196}, "bond_order": 0.87, "relaxed_force_constant_N_per_m": 154, "ligand's_intrinsic_charge_e": -0.31}], "angles_degrees": {"C–In–C": [118]}, "centre's_charge_e": {"intrinsic": 0.63, "Bader": 0.77}, "centre's_intrinsic_spin_population": 0.71, "dipole_moment_D": 0.25, "highest_filled_level_eV": -4.88, "orbital_gap_eV": 2.68, "zero_point_energy_kJ_per_mol": 181.3, "entropy_at_298_K_J_per_mol_K": 340, "strongest_harmonic_infrared_bands_[cm⁻¹,km/mol]": [[467, 48], [718, 47], [3043, 39], [3134, 24], [3164, 14]], "atoms_Å": "In 0.000 0.000 0.000; C 1.225 0.946 -1.559; H 1.843 1.720 -1.097; H 1.878 0.186 -1.992; H 0.613 1.384 -2.345; C 0.968 -0.555 1.892; H 0.259 -0.539 2.718; H 1.372 -1.564 1.794; H 1.788 0.138 2.093"}}, {"species": "hmds", "name": "bis(trimethylsilyl)aminyl radical", "formula": "C6H18NSi2", "smiles": "C[Si](C)(C)[N][Si](C)(C)C", "spin": "doublet", "⟨S²⟩_in_ωB97M-V": 0.754}], "run_times": ["search over shapes, conformers and spins, with the learned potential OrbMol-v2, 3 runs (9 to 36 atoms): 23 to 418 s each on 4 vCPUs (AMD EPYC, Intel Xeon).", "PBE0-D3(BJ) relaxations and vibrations, in the DFT code (36 atoms): 425 s on 16 vCPUs (AMD EPYC).", "single points in four functionals, with PBE0's charges and bond orders, in the DFT code (36 atoms): 227 s on 16 vCPUs (AMD EPYC).", "PBE0-D3(BJ) relaxations and vibrations, in the DFT code (9 atoms): 76 s on 4 vCPUs (AMD EPYC).", "single points in four functionals, with PBE0's charges and bond orders, in the DFT code (9 atoms): 70 s on 4 vCPUs (AMD EPYC).", "PBE0-D3(BJ) relaxations and vibrations, in the DFT code (27 atoms): 251 s on 8 vCPUs (AMD EPYC).", "single points in four functionals, with PBE0's charges and bond orders, in the DFT code (27 atoms): 218 s on 8 vCPUs (AMD EPYC).", "PBE0 single points without and with spin–orbit coupling, in the DFT code (36 atoms): 38 s on 16 vCPUs (AMD EPYC).", "CCSD(T) in a triple-zeta basis, and MP2 in a quadruple-zeta one, in the DFT code, 2 runs (27 to 36 atoms): 61 to 80 s each on one H200.", "PBE0 single points without and with spin–orbit coupling, in the DFT code (9 atoms): 22 s on 4 vCPUs (AMD EPYC).", "CCSD(T) in a triple-zeta basis, and MP2 in a quadruple-zeta one, in the DFT code (9 atoms): 49 s on 8 vCPUs (AMD EPYC).", "PBE0 single points without and with spin–orbit coupling, in the DFT code (27 atoms): 136 s on 8 vCPUs (AMD EPYC).", "PBE0-D3(BJ) single points of the two unrelaxed fragments, in the DFT code (27 atoms): 25 s on 8 vCPUs (AMD EPYC)."]}